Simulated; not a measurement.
{"formula": "Co2ZnGa", "space_group": "P4/mmm", "property": "electric field gradients and quadrupole couplings", "method": {"name": "r²SCAN", "program": "dft", "known_error": "In our tests on 74 crystals, none a known magnet or with a U, 83 quadrupole couplings lay typically 10% from the measured ones, but small ones can be far off, and in four salts with nearly degenerate d orbitals Fe's Mössbauer splittings were mostly 1.6 to 3 times too large."}, "notes": ["The gradients are for atoms at rest. Vzz is the tensor's principal value of largest size. A coupling is the size of eQVzz/h, for the isotope's tabulated quadrupole moment Q (Stone, IAEA, INDC(NDS)-0833, 2021).", "The gradients are those of the magnetic state, whose order, uneven filling of the orbitals or slight distortion can give a site a gradient or an asymmetry that the structure's symmetry forbids. Where it makes a site's atoms differ, the largest is given. An NQR line leaves out the hyperfine field of that order, which would split it.", "The remaining notes are on the crystal's structure and ground state.", "r²SCAN puts the magnetic metals Cr, Fe and Co too low in energy beside many of their compounds, so one that has been made can seem unstable, most of all where that element is among its competing phases.", "r²SCAN can give a metal moments that are too large, or that the real one lacks, and can choose the wrong order."], "caution": "Some of these results are doubtful; see the notes after them.", "values": {"sites": {"Co": {"Vzz_1e21_V_per_m2": -0.63, "asymmetry": 0.42, "isotope": "59Co", "quadrupole_coupling_size_MHz": 6.35, "highest_NQR_line_MHz": 1.34}, "Zn": {"Vzz_1e21_V_per_m2": -1.81, "asymmetry": 0.0, "isotope": "67Zn", "quadrupole_coupling_size_MHz": 5.33, "highest_NQR_line_MHz": 1.6}, "Ga": {"Vzz_1e21_V_per_m2": 0.41, "asymmetry": 0.0, "Vzz_axis": "along c", "isotope": "69Ga", "quadrupole_coupling_size_MHz": 1.69, "highest_NQR_line_MHz": 0.845}}}, "structure": {"cell": {"a": 3.966, "c": 2.992}, "sites": [["Co", "2e", 0, 0.5, 0.5], ["Zn", "1a", 0, 0, 0], ["Ga", "1c", 0.5, 0.5, 0]], "relaxed_in": "r²SCAN", "starting_structure": "a calculated one from the Open Quantum Materials Database"}, "ground_state": {"method": "r²SCAN", "program": "dft", "energy_above_hull_meV_per_atom": 57, "magnetic_order": "antiferromagnetic"}, "notes_on_the_results": {"notes": ["By Löwdin's projections, Ga's p orbital along the axis of Vzz holds 0.84 electrons, and the two across it 0.99 each on average. These counts move charge from anions to cations, so they compare only between sites with like neighbours, and to about 0.03 electron. In our tests an imbalance of under 0.2 electron followed the gradient poorly.", "At Co and Zn, a coarser mesh of k-points may change the gradient by up to a quarter, or by 0.04 × 10²¹ V/m² where it is small.", "The remaining notes are on the crystal's structure and ground state.", "Another structure of this formula, one from the Materials Project in space group I4/mmm, lies 8 meV per atom below the crystal."]}, "run_times": {"this_property": ["r²SCAN single point with electric field gradients, 2 runs (4 atoms, spin-polarised): 1.8 min (8,100 k-points) and 3.5 min (20,384 k-points) on 16 vCPUs (Intel Xeon).", "r²SCAN single point (4 atoms, 4,608 k-points, spin-polarised): 56 s on 16 vCPUs (Intel Xeon).", "Together these used 99 vCPU-minutes."]}}